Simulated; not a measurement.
{"formula": "SiB6", "space_group": "Pm-3m", "property": "the elastic constants, and the bulk, shear and Young's moduli", "method": {"name": "small strains, starting from the crystal as relaxed in rev-vdW-DF2", "program": "VASP 6.6.1", "run_in": "rev-vdW-DF2", "as_run": ["VASP strained the relaxed crystal, in rev-vdW-DF2."], "by_quantity": ["elastic constant C₁₁, elastic constant C₁₂, elastic constant C₁₃, elastic constant C₃₃, elastic constant C₄₄, elastic constant C₆₆: rev-vdW-DF2; from a calculation that gave no moduli"], "in_general": "The cell is strained slightly along each independent direction, its atoms are relaxed, and the elastic constants are read from the stresses, in the ground state's own method and magnetic order. The moduli are Hill's means for a dense polycrystal at 0 K. They say how a perfect crystal gives at first, and nothing of when it yields or breaks. Our DFT code, VASP or ABINIT gives the forces and stresses, and our own scripts fit the constants to them. Outside our DFT code they also relax the atoms, and they correct VASP's stress for its cutoff."}, "notes": ["VASP strained the relaxed crystal, in rev-vdW-DF2."], "caution": "Some of these results are doubtful; see the notes after them.", "values": {"bulk_modulus_in_GPa": null, "shear_modulus_in_GPa": null, "Young's_modulus_in_GPa": null}, "structure": {"cell": {"a": 4.13}, "sites": [["Si", "1a", 0, 0, 0], ["B", "6f", 0.1998, 0.5, 0.5]], "relaxed_in": "rev-vdW-DF2", "starting_structure": "a calculated one from the Materials Project"}, "notes_on_the_results": {"notes": ["Elastic constants in GPa (atoms relaxed under strains of about 2%): C₁₁ = 406, C₁₂ = 24.0, C₄₄ = −8.4.", "The crystal is mechanically unstable, and has no moduli: the strain ε₆ lowers its energy."], "on_the_method": {"caveats": ["The crystal is mechanically unstable, and has no moduli: the strain ε₆ lowers its energy.", "This cubic structure comes from an early report, and calculations find it mechanically unstable. Real SiB₆ is a far larger, disordered orthorhombic crystal."]}}, "run_times": {"this_calculation": ["The learned potential PET-OMat, finite-difference Hessian to precondition DFT's relaxation, 2 runs (7 atoms): 11 s each on 4 vCPUs (AMD EPYC).", "VASP, rev-vdW-DF2 relaxation in a fixed cell for the elastic constants, 2 runs (7 atoms, 16×16×16 k-mesh, 3 steps): 2.5 to 3.5 min each on 16 vCPUs (AMD EPYC).", "Together these used 99 vCPU-minutes."]}}